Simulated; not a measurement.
{"material": "amorphous Sr₀.₆Ti₀.₄O₁.₀₂N₀.₂₅ on 4H-SiC", "family": "amorphous insulators on GaN and silicon carbide", "design": {"channel": "4H-SiC", "host": "Sr", "guest": "Ti", "share": 0.4, "nitrogen": 0.2}, "what": "one periodic stack of amorphous Sr₀.₆Ti₀.₄O₁.₀₂N₀.₂₅ and 4H-SiC(0001), with two interfaces", "formula": "Sr27Ti18C120H24N14O54Si120", "method": "Quenched from the melt with the learned potential PET-MAD, and partly relaxed in r²SCAN with the channel's inner planes held. The barriers use this stack's line-up, HSE06 edges for the channel, and dielectric-dependent PBE0 edges for the vibrating glass. The channel is two mirrored halves, whose backs are capped with hydrogen and face each other across a gap.", "check_against_measurements": {"summary": "Barriers for holes were compared with 18 photoemission values from three groups, mostly of simple oxides on GaN. A change of insulator within one group's values was 0.63 eV off, against 1.03 eV for predicting no change, but among the metal oxides alone it was hardly better than predicting no change. Barriers for electrons failed the same check (1.6 eV off, no better than no change), and oxynitrides, the interface's own dipole and the other properties are unchecked.", "properties": {"barrier for holes": {"bar": "missed, with an error in a change of 0.63 eV, where 0.5 was allowed and predicting no change gives 1.03", "least_change_taken_as_resolved": "0.65 eV"}}, "failed": {"barrier for electrons": "an error in a change of 1.63 eV, against a bar of 0.50 and 1.60 for predicting no change"}}, "known_limit": "Against 12 measured cases on GaN and SiC, ten of this method's conduction edges were within about 0.8 eV, as often high as low. MgO's was about 3 eV too low, and that of an oxide of Al and Ti 1.5 eV too high. So a change in the barrier for electrons between insulators was no better than predicting none.", "caveats": ["By our own rule, a cell is partly crystallised if its cations' strongest Bragg peak is over half a perfect crystal's. Glassy ones have 0.15 to 0.4 of it, and some lie between.", "The hybrid's gaps of these glasses can miss those of real films by about 2 eV either way. Silica's is 9.9 eV against a measured 8.9 (Afanas'ev and Stesmans, 2000), and MgO's barriers on GaN are 2.3 eV for holes and 0.1 for electrons, against a measured 1.2 and 2.8 (Supardan and colleagues, 2019)."], "quench_ps": 13.8, "partly_crystallised": false, "strongest_bragg_peak_of_the_cations": 0.237, "barriers_ev": {"electrons": 0.005, "holes": 1.585}, "r2scan_gap_at_one_k_point_ev": 1.405, "largest_force_left_ev_angstrom": 0.164, "structure_from_learned_potential": {"lattice_angstrom": [[9.228, 5.328, 0.0], [-9.228, 5.328, 0.0], [0.0, 0.0, 48.777]], "sites_fractional": [["Si", 0.032, 0.5157, 0.5634], ["Si", 0.1637, 0.85, 0.5643], ["Si", 0.9917, 0.0003, 0.5614], ["Si", 0.1667, 0.3267, 0.5625], ["Si", 0.3028, 0.6554, 0.5636], ["Si", 0.3368, 0.1719, 0.5614], ["Si", 0.5019, 0.5037, 0.555], ["Si", 0.6589, 0.8325, 0.5644], ["Si", 0.4965, 0.002, 0.5629], ["Si", 0.6718, 0.3316, 0.5615], ["Si", 0.8333, 0.6654, 0.5633], ["Si", 0.8357, 0.1718, 0.5627], ["C", 0.1656, 0.6849, 0.5467], ["C", 0.3341, 0.0058, 0.549], ["C", 0.1653, 0.1633, 0.5484], ["C", 0.3301, 0.4999, 0.5497], ["C", 0.4889, 0.8273, 0.5519], ["C", 0.5047, 0.3369, 0.5482], ["C", 0.6686, 0.671, 0.5492], ["C", 0.8258, 0.9994, 0.5494], ["C", 0.6662, 0.1649, 0.5486], ["C", 0.842, 0.5012, 0.5513], ["C", 0.9938, 0.8348, 0.5494], ["C", 0.0056, 0.3369, 0.5494], ["Si", 0.1665, 0.6707, 0.5096], ["Si", 0.3328, 1.0, 0.5106], ["Si", 0.1658, 0.1654, 0.5102], ["Si", 0.3321, 0.5003, 0.5099], ["Si", 0.4971, 0.8319, 0.5116], ["Si", 0.5007, 0.333, 0.5094], ["Si", 0.6681, 0.6686, 0.5099], ["Si", 0.8316, 0.9998, 0.5107], ["Si", 0.6667, 0.166, 0.5103], ["Si", 0.8367, 0.5005, 0.5113], ["Si", 0.9995, 0.8332, 0.5107], ["Si", 0.0006, 0.3339, 0.5107], ["C", 0.1667, 0.5, 0.4974], ["C", 0.3333, 0.8333, 0.4974], ["C", 0.1667, 1.0, 0.4974], ["C", 0.3333, 0.3333, 0.4974], ["C", 0.5, 0.6667, 0.4974], ["C", 0.5, 0.1667, 0.4974], ["C", 0.6667, 0.5, 0.4974], ["C", 0.8333, 0.8333, 0.4974], ["C", 0.6667, 1.0, 0.4974], ["C", 0.8333, 0.3333, 0.4974], ["C", 0.0, 0.6667, 0.4974], ["C", 0.0, 0.1667, 0.4974], ["Si", 0.1667, 0.5, 0.4586], ["Si", 0.3333, 0.8333, 0.4586], ["Si", 0.1667, 1.0, 0.4586], ["Si", 0.3333, 0.3333, 0.4586], ["Si", 0.5, 0.6667, 0.4586], ["Si", 0.5, 0.1667, 0.4586], ["Si", 0.6667, 0.5, 0.4586], ["Si", 0.8333, 0.8333, 0.4586], ["Si", 0.6667, 1.0, 0.4586], ["Si", 0.8333, 0.3333, 0.4586], ["Si", 0.0, 0.6667, 0.4586], ["Si", 0.0, 0.1667, 0.4586], ["C", 0.1667, 0.6667, 0.4457], ["C", 0.3333, 0.0, 0.4457], ["C", 0.1667, 0.1667, 0.4457], ["C", 0.3333, 0.5, 0.4457], ["C", 0.5, 0.8333, 0.4457], ["C", 0.5, 0.3333, 0.4457], ["C", 0.6667, 0.6667, 0.4457], ["C", 0.8333, 0.0, 0.4457], ["C", 0.6667, 0.1667, 0.4457], ["C", 0.8333, 0.5, 0.4457], ["C", 0.0, 0.8333, 0.4457], ["C", 0.0, 0.3333, 0.4457], ["Si", 0.1667, 0.6667, 0.407], ["Si", 0.3333, 0.0, 0.407], ["Si", 0.1667, 0.1667, 0.407], ["Si", 0.3333, 0.5, 0.407], ["Si", 0.5, 0.8333, 0.407], ["Si", 0.5, 0.3333, 0.407], ["Si", 0.6667, 0.6667, 0.407], ["Si", 0.8333, 0.0, 0.407], ["Si", 0.6667, 0.1667, 0.407], ["Si", 0.8333, 0.5, 0.407], ["Si", 0.0, 0.8333, 0.407], ["Si", 0.0, 0.3333, 0.407], ["C", 1.0, 0.5, 0.3942], ["C", 0.1667, 0.8333, 0.3942], ["C", 0.0, 0.0, 0.3942], ["C", 0.1667, 0.3333, 0.3942], ["C", 0.3333, 0.6667, 0.3942], ["C", 0.3333, 0.1667, 0.3942], ["C", 0.5, 0.5, 0.3942], ["C", 0.6667, 0.8333, 0.3942], ["C", 0.5, 1.0, 0.3942], ["C", 0.6667, 0.3333, 0.3942], ["C", 0.8333, 0.6667, 0.3942], ["C", 0.8333, 0.1667, 0.3942], ["Si", 1.0, 0.5, 0.3553], ["Si", 0.1667, 0.8333, 0.3553], ["Si", 0.0, 0.0, 0.3553], ["Si", 0.1667, 0.3333, 0.3553], ["Si", 0.3333, 0.6667, 0.3553], ["Si", 0.3333, 0.1667, 0.3553], ["Si", 0.5, 0.5, 0.3553], ["Si", 0.6667, 0.8333, 0.3553], ["Si", 0.5, 1.0, 0.3553], ["Si", 0.6667, 0.3333, 0.3553], ["Si", 0.8333, 0.6667, 0.3553], ["Si", 0.8333, 0.1667, 0.3553], ["C", 0.1667, 0.6667, 0.3424], ["C", 0.3333, 0.0, 0.3424], ["C", 0.1667, 0.1667, 0.3424], ["C", 0.3333, 0.5, 0.3424], ["C", 0.5, 0.8333, 0.3424], ["C", 0.5, 0.3333, 0.3424], ["C", 0.6667, 0.6667, 0.3424], ["C", 0.8333, 0.0, 0.3424], ["C", 0.6667, 0.1667, 0.3424], ["C", 0.8333, 0.5, 0.3424], ["C", 0.0, 0.8333, 0.3424], ["C", 0.0, 0.3333, 0.3424], ["H", 0.1667, 0.6667, 0.3205], ["H", 0.3333, 0.0, 0.3205], ["H", 0.1667, 0.1667, 0.3205], ["H", 0.3333, 0.5, 0.3205], ["H", 0.5, 0.8333, 0.3205], ["H", 0.5, 0.3333, 0.3205], ["H", 0.6667, 0.6667, 0.3205], ["H", 0.8333, 0.0, 0.3205], ["H", 0.6667, 0.1667, 0.3205], ["H", 0.8333, 0.5, 0.3205], ["H", 0.0, 0.8333, 0.3205], ["H", 0.0, 0.3333, 0.3205], ["Si", 0.9996, 0.5061, 0.9988], ["Si", 0.1768, 0.841, 0.9983], ["Si", 0.0061, 0.003, 0.0026], ["Si", 0.17, 0.334, 0.999], ["Si", 0.3278, 0.6621, 0.9988], ["Si", 0.3359, 0.1671, 0.9997], ["Si", 0.5011, 0.5045, 0.9971], ["Si", 0.6672, 0.8359, 0.001], ["Si", 0.5026, 0.0044, 0.9997], ["Si", 0.6694, 0.3367, 0.0009], ["Si", 0.8348, 0.6729, 0.9979], ["Si", 0.8406, 0.1698, 0.0018], ["C", 0.1671, 0.6701, 0.0123], ["C", 0.339, 0.0042, 0.0131], ["C", 0.1714, 0.1698, 0.0133], ["C", 0.3347, 0.5005, 0.0123], ["C", 0.4983, 0.8344, 0.0115], ["C", 0.5016, 0.3364, 0.0117], ["C", 0.6676, 0.6694, 0.0123], ["C", 0.8359, 0.0013, 0.0138], ["C", 0.6703, 0.1686, 0.0128], ["C", 0.8333, 0.5049, 0.0122], ["C", 0.0051, 0.8345, 0.0124], ["C", 0.0043, 0.3388, 0.0124], ["Si", 0.1665, 0.6672, 0.0511], ["Si", 0.3342, 0.0004, 0.0516], ["Si", 0.1681, 0.1677, 0.0518], ["Si", 0.3337, 0.5, 0.051], ["Si", 0.499, 0.8331, 0.0512], ["Si", 0.5001, 0.3343, 0.0511], ["Si", 0.6666, 0.6666, 0.0511], ["Si", 0.8336, 0.9999, 0.0523], ["Si", 0.6668, 0.1668, 0.0518], ["Si", 0.8335, 0.5015, 0.0512], ["Si", 0.0009, 0.8326, 0.0513], ["Si", 0.0014, 0.335, 0.0514], ["C", 0.1667, 0.5, 0.0644], ["C", 0.3333, 0.8333, 0.0644], ["C", 0.1667, 1.0, 0.0644], ["C", 0.3333, 0.3333, 0.0644], ["C", 0.5, 0.6667, 0.0644], ["C", 0.5, 0.1667, 0.0644], ["C", 0.6667, 0.5, 0.0644], ["C", 0.8333, 0.8333, 0.0644], ["C", 0.6667, 1.0, 0.0644], ["C", 0.8333, 0.3333, 0.0644], ["C", 0.0, 0.6667, 0.0644], ["C", 0.0, 0.1667, 0.0644], ["Si", 0.1667, 0.5, 0.1032], ["Si", 0.3333, 0.8333, 0.1032], ["Si", 0.1667, 1.0, 0.1032], ["Si", 0.3333, 0.3333, 0.1032], ["Si", 0.5, 0.6667, 0.1032], ["Si", 0.5, 0.1667, 0.1032], ["Si", 0.6667, 0.5, 0.1032], ["Si", 0.8333, 0.8333, 0.1032], ["Si", 0.6667, 1.0, 0.1032], ["Si", 0.8333, 0.3333, 0.1032], ["Si", 0.0, 0.6667, 0.1032], ["Si", 0.0, 0.1667, 0.1032], ["C", 0.1667, 0.6667, 0.1162], ["C", 0.3333, 0.0, 0.1162], ["C", 0.1667, 0.1667, 0.1162], ["C", 0.3333, 0.5, 0.1162], ["C", 0.5, 0.8333, 0.1162], ["C", 0.5, 0.3333, 0.1162], ["C", 0.6667, 0.6667, 0.1162], ["C", 0.8333, 0.0, 0.1162], ["C", 0.6667, 0.1667, 0.1162], ["C", 0.8333, 0.5, 0.1162], ["C", 0.0, 0.8333, 0.1162], ["C", 0.0, 0.3333, 0.1162], ["Si", 0.1667, 0.6667, 0.1549], ["Si", 0.3333, 0.0, 0.1549], ["Si", 0.1667, 0.1667, 0.1549], ["Si", 0.3333, 0.5, 0.1549], ["Si", 0.5, 0.8333, 0.1549], ["Si", 0.5, 0.3333, 0.1549], ["Si", 0.6667, 0.6667, 0.1549], ["Si", 0.8333, 0.0, 0.1549], ["Si", 0.6667, 0.1667, 0.1549], ["Si", 0.8333, 0.5, 0.1549], ["Si", 0.0, 0.8333, 0.1549], ["Si", 0.0, 0.3333, 0.1549], ["C", 1.0, 0.5, 0.1677], ["C", 0.1667, 0.8333, 0.1677], ["C", 0.0, 0.0, 0.1677], ["C", 0.1667, 0.3333, 0.1677], ["C", 0.3333, 0.6667, 0.1677], ["C", 0.3333, 0.1667, 0.1677], ["C", 0.5, 0.5, 0.1677], ["C", 0.6667, 0.8333, 0.1677], ["C", 0.5, 1.0, 0.1677], ["C", 0.6667, 0.3333, 0.1677], ["C", 0.8333, 0.6667, 0.1677], ["C", 0.8333, 0.1667, 0.1677], ["Si", 1.0, 0.5, 0.2065], ["Si", 0.1667, 0.8333, 0.2065], ["Si", 0.0, 0.0, 0.2065], ["Si", 0.1667, 0.3333, 0.2065], ["Si", 0.3333, 0.6667, 0.2065], ["Si", 0.3333, 0.1667, 0.2065], ["Si", 0.5, 0.5, 0.2065], ["Si", 0.6667, 0.8333, 0.2065], ["Si", 0.5, 1.0, 0.2065], ["Si", 0.6667, 0.3333, 0.2065], ["Si", 0.8333, 0.6667, 0.2065], ["Si", 0.8333, 0.1667, 0.2065], ["C", 0.1667, 0.6667, 0.2194], ["C", 0.3333, 0.0, 0.2194], ["C", 0.1667, 0.1667, 0.2194], ["C", 0.3333, 0.5, 0.2194], ["C", 0.5, 0.8333, 0.2194], ["C", 0.5, 0.3333, 0.2194], ["C", 0.6667, 0.6667, 0.2194], ["C", 0.8333, 0.0, 0.2194], ["C", 0.6667, 0.1667, 0.2194], ["C", 0.8333, 0.5, 0.2194], ["C", 0.0, 0.8333, 0.2194], ["C", 0.0, 0.3333, 0.2194], ["H", 0.1667, 0.6667, 0.2413], ["H", 0.3333, 0.0, 0.2413], ["H", 0.1667, 0.1667, 0.2413], ["H", 0.3333, 0.5, 0.2413], ["H", 0.5, 0.8333, 0.2413], ["H", 0.5, 0.3333, 0.2413], ["H", 0.6667, 0.6667, 0.2413], ["H", 0.8333, 0.0, 0.2413], ["H", 0.6667, 0.1667, 0.2413], ["H", 0.8333, 0.5, 0.2413], ["H", 0.0, 0.8333, 0.2413], ["H", 0.0, 0.3333, 0.2413], ["O", 0.5457, 0.78, 0.8208], ["O", 0.7921, 0.953, 0.8543], ["O", 0.4933, 0.0116, 0.5961], ["Ti", 0.8439, 0.862, 0.9515], ["Ti", 0.8694, 0.414, 0.7475], ["O", 0.4835, 0.5743, 0.7641], ["O", 0.3306, 0.152, 0.9662], ["Sr", 0.6704, 0.032, 0.629], ["N", 0.8362, 0.4934, 0.7766], ["O", 0.6436, 0.6202, 0.8546], ["O", 0.5063, 0.5099, 0.9642], ["O", 0.8155, 0.2715, 0.6511], ["Sr", 0.6234, 0.283, 0.8055], ["O", 0.5761, 0.9051, 0.7613], ["O", 0.2056, 0.8642, 0.9653], ["O", 0.675, 0.3005, 0.73], ["O", 0.0853, 0.2455, 0.701], ["N", 0.3522, 0.1929, 0.5967], ["O", 0.8184, 0.6561, 0.5962], ["Ti", 0.6229, 0.7589, 0.753], ["O", 0.8417, 0.1675, 0.9675], ["Sr", 0.4953, 0.3585, 0.7446], ["Sr", 0.6433, 0.4669, 0.9317], ["O", 0.7718, 0.6231, 0.6636], ["N", 0.7358, 0.376, 0.8524], ["Ti", 0.4309, 0.872, 0.8336], ["Sr", 0.3065, 0.7321, 0.7585], ["O", 0.2185, 0.95, 0.9119], ["O", 0.2857, 0.4501, 0.6612], ["Sr", 0.1544, 0.5442, 0.6963], ["Sr", 0.6384, 0.2583, 0.6815], ["Ti", 0.9333, 0.6762, 0.6844], ["Ti", 0.6334, 0.1088, 0.7448], ["O", 0.2023, 0.8857, 0.7454], ["Sr", 0.9861, 0.9059, 0.8735], ["Ti", 0.333, 0.8561, 0.8893], ["Sr", 0.2669, 0.9979, 0.694], ["O", 0.2333, 0.6871, 0.9073], ["Sr", 0.9283, 0.7475, 0.7528], ["O", 0.7214, 0.7528, 0.7225], ["O", 0.5156, 0.0218, 0.9644], ["Ti", 0.2714, 0.0367, 0.7692], ["Sr", 0.8267, 0.8194, 0.6285], ["O", 0.5776, 0.0545, 0.827], ["Ti", 0.6243, 0.7851, 0.8543], ["O", 0.8427, 0.6146, 0.895], ["Sr", 0.0347, 0.3232, 0.6286], ["Ti", 0.4988, 0.1965, 0.619], ["O", 0.0839, 0.4945, 0.7467], ["Sr", 0.8577, 0.9966, 0.6985], ["O", 0.6758, 0.3256, 0.9665], ["O", 0.3951, 0.2962, 0.6963], ["O", 0.4015, 0.289, 0.8198], ["Sr", 0.1253, 0.4658, 0.9368], ["O", 0.6311, 0.8397, 0.6663], ["O", 0.165, 0.3201, 0.9658], ["O", 0.4301, 0.2206, 0.9179], ["Ti", 0.1969, 0.1807, 0.8212], ["Sr", 0.826, 0.4854, 0.6281], ["Sr", 0.1534, 0.152, 0.9333], ["O", 0.8459, 0.1833, 0.5955], ["O", 0.9913, 0.513, 0.9657], ["Sr", 0.7655, 0.0111, 0.8001], ["N", 0.2563, 0.7561, 0.8096], ["O", 0.913, 0.5658, 0.7148], ["O", 0.0409, 0.6376, 0.6601], ["O", 0.5522, 0.3577, 0.6396], ["Sr", 0.2676, 0.7906, 0.6294], ["N", 0.608, 0.0304, 0.7083], ["Ti", 0.1545, 0.8386, 0.8251], ["O", 0.6542, 0.8246, 0.5977], ["Sr", 0.5534, 0.5852, 0.6869], ["N", 0.1599, 0.1229, 0.65], ["O", 0.3228, 0.8118, 0.6794], ["N", 0.1578, 0.9891, 0.8028], ["O", 0.7747, 0.8229, 0.7757], ["Ti", 0.4996, 0.8513, 0.6919], ["Sr", 0.0335, 0.7109, 0.9322], ["Ti", 0.2304, 0.2711, 0.6777], ["O", 0.4748, 0.1196, 0.7667], ["O", 0.9867, 0.0101, 0.5952], ["Sr", 0.089, 0.2756, 0.7558], ["O", 0.4849, 0.9999, 0.9122], ["Sr", 0.4113, 0.5171, 0.8112], ["O", 0.9032, 0.9273, 0.9174], ["Ti", 0.1659, 0.0609, 0.6127], ["O", 0.6774, 0.8522, 0.9667], ["N", 0.8168, 0.207, 0.7606], ["Ti", 0.7053, 0.1874, 0.9499], ["Ti", 0.7946, 0.5635, 0.8595], ["O", 0.4609, 0.0684, 0.6471], ["O", 0.3135, 0.6486, 0.9658], ["N", 0.8357, 0.6938, 0.9626], ["Sr", 0.0111, 0.4884, 0.8121], ["O", 0.0041, 0.0062, 0.9689], ["N", 0.2898, 0.9147, 0.8552], ["Sr", 0.7128, 0.132, 0.8739], ["O", 0.0057, 0.8645, 0.6939], ["O", 0.2499, 0.173, 0.7527], ["Sr", 0.4122, 0.1937, 0.8674], ["O", 0.9718, 0.6938, 0.839], ["Ti", 0.3683, 0.0511, 0.9367], ["Sr", 0.4849, 0.7905, 0.9355], ["O", 0.7806, 0.253, 0.9181], ["N", 0.4825, 0.824, 0.8708], ["O", 0.1826, 0.3099, 0.595], ["N", 0.1678, 0.5703, 0.5918], ["O", 0.1692, 0.143, 0.8587], ["N", 0.1594, 0.8901, 0.5988], ["Sr", 0.4069, 0.4454, 0.6181], ["O", 0.4308, 0.6946, 0.7152], ["O", 0.6596, 0.3138, 0.5946], ["N", 0.1351, 0.3018, 0.8078]]}, "structure_after_r2scan": {"lattice_angstrom": [[9.228, 5.328, 0.0], [-9.228, 5.328, 0.0], [0.0, 0.0, 48.777]], "sites_fractional": [["Si", 0.0303, 0.5127, 0.5629], ["Si", 0.1621, 0.8414, 0.5639], ["Si", 0.9914, 0.9966, 0.5619], ["Si", 0.1656, 0.3242, 0.5626], ["Si", 0.3031, 0.654, 0.5634], ["Si", 0.3322, 0.1652, 0.5624], ["Si", 0.5005, 0.502, 0.5529], ["Si", 0.6587, 0.83, 0.5643], ["Si", 0.4971, 0.9997, 0.5628], ["Si", 0.6691, 0.3285, 0.5619], ["Si", 0.8308, 0.6605, 0.5634], ["Si", 0.835, 0.1698, 0.5628], ["C", 0.1653, 0.6809, 0.5462], ["C", 0.333, 0.0018, 0.5493], ["C", 0.1638, 0.1603, 0.5488], ["C", 0.3297, 0.4982, 0.5498], ["C", 0.4894, 0.8257, 0.5518], ["C", 0.501, 0.3335, 0.5491], ["C", 0.6679, 0.6685, 0.549], ["C", 0.8264, 0.9978, 0.5498], ["C", 0.6658, 0.1637, 0.5487], ["C", 0.8401, 0.4976, 0.5514], ["C", 0.9925, 0.8307, 0.5496], ["C", 0.0049, 0.3344, 0.5494], ["Si", 0.1666, 0.6704, 0.5093], ["Si", 0.3323, 0.9994, 0.5108], ["Si", 0.1653, 0.1644, 0.5104], ["Si", 0.3321, 0.5004, 0.5096], ["Si", 0.4969, 0.8318, 0.5116], ["Si", 0.4999, 0.332, 0.5094], ["Si", 0.6683, 0.6685, 0.5096], ["Si", 0.8316, 0.9996, 0.5109], ["Si", 0.667, 0.1659, 0.5105], ["Si", 0.8368, 0.4997, 0.5114], ["Si", 0.9991, 0.8325, 0.5109], ["Si", 0.0003, 0.3331, 0.5108], ["C", 0.1667, 0.5, 0.4974], ["C", 0.3333, 0.8333, 0.4974], ["C", 0.1667, 1.0, 0.4974], ["C", 0.3333, 0.3333, 0.4974], ["C", 0.5, 0.6667, 0.4974], ["C", 0.5, 0.1667, 0.4974], ["C", 0.6667, 0.5, 0.4974], ["C", 0.8333, 0.8333, 0.4974], ["C", 0.6667, 1.0, 0.4974], ["C", 0.8333, 0.3333, 0.4974], ["C", 0.0, 0.6667, 0.4974], ["C", 0.0, 0.1667, 0.4974], ["Si", 0.1667, 0.5, 0.4586], ["Si", 0.3333, 0.8333, 0.4586], ["Si", 0.1667, 1.0, 0.4586], ["Si", 0.3333, 0.3333, 0.4586], ["Si", 0.5, 0.6667, 0.4586], ["Si", 0.5, 0.1667, 0.4586], ["Si", 0.6667, 0.5, 0.4586], ["Si", 0.8333, 0.8333, 0.4586], ["Si", 0.6667, 1.0, 0.4586], ["Si", 0.8333, 0.3333, 0.4586], ["Si", 0.0, 0.6667, 0.4586], ["Si", 0.0, 0.1667, 0.4586], ["C", 0.1667, 0.6667, 0.4457], ["C", 0.3333, 0.0, 0.4457], ["C", 0.1667, 0.1667, 0.4457], ["C", 0.3333, 0.5, 0.4457], ["C", 0.5, 0.8333, 0.4457], ["C", 0.5, 0.3333, 0.4457], ["C", 0.6667, 0.6667, 0.4457], ["C", 0.8333, 0.0, 0.4457], ["C", 0.6667, 0.1667, 0.4457], ["C", 0.8333, 0.5, 0.4457], ["C", 0.0, 0.8333, 0.4457], ["C", 0.0, 0.3333, 0.4457], ["Si", 0.1667, 0.6667, 0.407], ["Si", 0.3333, 0.0, 0.407], ["Si", 0.1667, 0.1667, 0.407], ["Si", 0.3333, 0.5, 0.407], ["Si", 0.5, 0.8333, 0.407], ["Si", 0.5, 0.3333, 0.407], ["Si", 0.6667, 0.6667, 0.407], ["Si", 0.8333, 0.0, 0.407], ["Si", 0.6667, 0.1667, 0.407], ["Si", 0.8333, 0.5, 0.407], ["Si", 0.0, 0.8333, 0.407], ["Si", 0.0, 0.3333, 0.407], ["C", 1.0, 0.5, 0.3942], ["C", 0.1667, 0.8333, 0.3942], ["C", 0.0, 0.0, 0.3942], ["C", 0.1667, 0.3333, 0.3942], ["C", 0.3333, 0.6667, 0.3942], ["C", 0.3333, 0.1667, 0.3942], ["C", 0.5, 0.5, 0.3942], ["C", 0.6667, 0.8333, 0.3942], ["C", 0.5, 1.0, 0.3942], ["C", 0.6667, 0.3333, 0.3942], ["C", 0.8333, 0.6667, 0.3942], ["C", 0.8333, 0.1667, 0.3942], ["Si", 1.0, 0.5, 0.3553], ["Si", 0.1667, 0.8333, 0.3553], ["Si", 0.0, 0.0, 0.3553], ["Si", 0.1667, 0.3333, 0.3553], ["Si", 0.3333, 0.6667, 0.3553], ["Si", 0.3333, 0.1667, 0.3553], ["Si", 0.5, 0.5, 0.3553], ["Si", 0.6667, 0.8333, 0.3553], ["Si", 0.5, 1.0, 0.3553], ["Si", 0.6667, 0.3333, 0.3553], ["Si", 0.8333, 0.6667, 0.3553], ["Si", 0.8333, 0.1667, 0.3553], ["C", 0.1667, 0.6667, 0.3424], ["C", 0.3333, 0.0, 0.3424], ["C", 0.1667, 0.1667, 0.3424], ["C", 0.3333, 0.5, 0.3424], ["C", 0.5, 0.8333, 0.3424], ["C", 0.5, 0.3333, 0.3424], ["C", 0.6667, 0.6667, 0.3424], ["C", 0.8333, 0.0, 0.3424], ["C", 0.6667, 0.1667, 0.3424], ["C", 0.8333, 0.5, 0.3424], ["C", 0.0, 0.8333, 0.3424], ["C", 0.0, 0.3333, 0.3424], ["H", 0.1667, 0.6667, 0.3205], ["H", 0.3333, 0.0, 0.3205], ["H", 0.1667, 0.1667, 0.3205], ["H", 0.3333, 0.5, 0.3205], ["H", 0.5, 0.8333, 0.3205], ["H", 0.5, 0.3333, 0.3205], ["H", 0.6667, 0.6667, 0.3205], ["H", 0.8333, 0.0, 0.3205], ["H", 0.6667, 0.1667, 0.3205], ["H", 0.8333, 0.5, 0.3205], ["H", 0.0, 0.8333, 0.3205], ["H", 0.0, 0.3333, 0.3205], ["Si", 0.0002, 0.5041, 0.9994], ["Si", 0.1755, 0.8395, 0.9992], ["Si", 0.0046, 0.0021, 0.0024], ["Si", 0.1698, 0.333, 0.9982], ["Si", 0.327, 0.6629, 0.9993], ["Si", 0.3358, 0.164, 0.9996], ["Si", 0.5004, 0.5031, 0.9969], ["Si", 0.6666, 0.8347, 0.0006], ["Si", 0.5013, 0.0008, 0.0012], ["Si", 0.6702, 0.3326, 0.0005], ["Si", 0.834, 0.6699, 0.9984], ["Si", 0.8387, 0.1684, 0.0021], ["C", 0.1659, 0.669, 0.0129], ["C", 0.3378, 0.0021, 0.0138], ["C", 0.1711, 0.1688, 0.0128], ["C", 0.3342, 0.4993, 0.0119], ["C", 0.4988, 0.8324, 0.0122], ["C", 0.5023, 0.3351, 0.011], ["C", 0.6667, 0.6677, 0.0121], ["C", 0.8351, 0.0002, 0.0136], ["C", 0.6696, 0.1665, 0.0135], ["C", 0.8329, 0.502, 0.0123], ["C", 0.0039, 0.8338, 0.0125], ["C", 0.0043, 0.3369, 0.0123], ["Si", 0.1662, 0.6671, 0.0513], ["Si", 0.3338, 0.0, 0.0519], ["Si", 0.168, 0.1676, 0.0515], ["Si", 0.3334, 0.4995, 0.0508], ["Si", 0.4993, 0.8325, 0.0514], ["Si", 0.5003, 0.3342, 0.0508], ["Si", 0.6662, 0.6663, 0.051], ["Si", 0.8333, 0.9997, 0.0521], ["Si", 0.6669, 0.1667, 0.0521], ["Si", 0.8331, 0.5009, 0.0513], ["Si", 0.0007, 0.8325, 0.0513], ["Si", 0.0016, 0.3346, 0.0513], ["C", 0.1667, 0.5, 0.0644], ["C", 0.3333, 0.8333, 0.0644], ["C", 0.1667, 1.0, 0.0644], ["C", 0.3333, 0.3333, 0.0644], ["C", 0.5, 0.6667, 0.0644], ["C", 0.5, 0.1667, 0.0644], ["C", 0.6667, 0.5, 0.0644], ["C", 0.8333, 0.8333, 0.0644], ["C", 0.6667, 1.0, 0.0644], ["C", 0.8333, 0.3333, 0.0644], ["C", 0.0, 0.6667, 0.0644], ["C", 0.0, 0.1667, 0.0644], ["Si", 0.1667, 0.5, 0.1032], ["Si", 0.3333, 0.8333, 0.1032], ["Si", 0.1667, 1.0, 0.1032], ["Si", 0.3333, 0.3333, 0.1032], ["Si", 0.5, 0.6667, 0.1032], ["Si", 0.5, 0.1667, 0.1032], ["Si", 0.6667, 0.5, 0.1032], ["Si", 0.8333, 0.8333, 0.1032], ["Si", 0.6667, 1.0, 0.1032], ["Si", 0.8333, 0.3333, 0.1032], ["Si", 0.0, 0.6667, 0.1032], ["Si", 0.0, 0.1667, 0.1032], ["C", 0.1667, 0.6667, 0.1162], ["C", 0.3333, 0.0, 0.1162], ["C", 0.1667, 0.1667, 0.1162], ["C", 0.3333, 0.5, 0.1162], ["C", 0.5, 0.8333, 0.1162], ["C", 0.5, 0.3333, 0.1162], ["C", 0.6667, 0.6667, 0.1162], ["C", 0.8333, 0.0, 0.1162], ["C", 0.6667, 0.1667, 0.1162], ["C", 0.8333, 0.5, 0.1162], ["C", 0.0, 0.8333, 0.1162], ["C", 0.0, 0.3333, 0.1162], ["Si", 0.1667, 0.6667, 0.1549], ["Si", 0.3333, 0.0, 0.1549], ["Si", 0.1667, 0.1667, 0.1549], ["Si", 0.3333, 0.5, 0.1549], ["Si", 0.5, 0.8333, 0.1549], ["Si", 0.5, 0.3333, 0.1549], ["Si", 0.6667, 0.6667, 0.1549], ["Si", 0.8333, 0.0, 0.1549], ["Si", 0.6667, 0.1667, 0.1549], ["Si", 0.8333, 0.5, 0.1549], ["Si", 0.0, 0.8333, 0.1549], ["Si", 0.0, 0.3333, 0.1549], ["C", 1.0, 0.5, 0.1677], ["C", 0.1667, 0.8333, 0.1677], ["C", 0.0, 0.0, 0.1677], ["C", 0.1667, 0.3333, 0.1677], ["C", 0.3333, 0.6667, 0.1677], ["C", 0.3333, 0.1667, 0.1677], ["C", 0.5, 0.5, 0.1677], ["C", 0.6667, 0.8333, 0.1677], ["C", 0.5, 1.0, 0.1677], ["C", 0.6667, 0.3333, 0.1677], ["C", 0.8333, 0.6667, 0.1677], ["C", 0.8333, 0.1667, 0.1677], ["Si", 1.0, 0.5, 0.2065], ["Si", 0.1667, 0.8333, 0.2065], ["Si", 0.0, 0.0, 0.2065], ["Si", 0.1667, 0.3333, 0.2065], ["Si", 0.3333, 0.6667, 0.2065], ["Si", 0.3333, 0.1667, 0.2065], ["Si", 0.5, 0.5, 0.2065], ["Si", 0.6667, 0.8333, 0.2065], ["Si", 0.5, 1.0, 0.2065], ["Si", 0.6667, 0.3333, 0.2065], ["Si", 0.8333, 0.6667, 0.2065], ["Si", 0.8333, 0.1667, 0.2065], ["C", 0.1667, 0.6667, 0.2194], ["C", 0.3333, 0.0, 0.2194], ["C", 0.1667, 0.1667, 0.2194], ["C", 0.3333, 0.5, 0.2194], ["C", 0.5, 0.8333, 0.2194], ["C", 0.5, 0.3333, 0.2194], ["C", 0.6667, 0.6667, 0.2194], ["C", 0.8333, 0.0, 0.2194], ["C", 0.6667, 0.1667, 0.2194], ["C", 0.8333, 0.5, 0.2194], ["C", 0.0, 0.8333, 0.2194], ["C", 0.0, 0.3333, 0.2194], ["H", 0.1667, 0.6667, 0.2413], ["H", 0.3333, 0.0, 0.2413], ["H", 0.1667, 0.1667, 0.2413], ["H", 0.3333, 0.5, 0.2413], ["H", 0.5, 0.8333, 0.2413], ["H", 0.5, 0.3333, 0.2413], ["H", 0.6667, 0.6667, 0.2413], ["H", 0.8333, 0.0, 0.2413], ["H", 0.6667, 0.1667, 0.2413], ["H", 0.8333, 0.5, 0.2413], ["H", 0.0, 0.8333, 0.2413], ["H", 0.0, 0.3333, 0.2413], ["O", 0.5373, 0.7146, 0.8241], ["O", 0.7867, 0.8904, 0.8553], ["O", 0.4968, 0.0089, 0.5962], ["Ti", 0.8442, 0.8546, 0.9508], ["Ti", 0.8631, 0.3458, 0.7485], ["O", 0.4583, 0.503, 0.7636], ["O", 0.3331, 0.145, 0.9663], ["Sr", 0.6723, 0.017, 0.6284], ["N", 0.8414, 0.4296, 0.7781], ["O", 0.6355, 0.5572, 0.8597], ["O", 0.505, 0.5122, 0.9634], ["O", 0.8107, 0.2542, 0.6507], ["Sr", 0.6222, 0.2182, 0.8067], ["O", 0.5645, 0.8353, 0.7615], ["O", 0.2034, 0.8642, 0.9659], ["O", 0.6621, 0.2328, 0.7332], ["O", 0.0769, 0.1785, 0.7017], ["N", 0.3417, 0.1756, 0.5983], ["O", 0.808, 0.6417, 0.5963], ["Ti", 0.6044, 0.6847, 0.7522], ["O", 0.8375, 0.1664, 0.9677], ["Sr", 0.478, 0.2914, 0.745], ["Sr", 0.6416, 0.4499, 0.9325], ["O", 0.783, 0.6112, 0.664], ["N", 0.7522, 0.3276, 0.8526], ["Ti", 0.4268, 0.8108, 0.8363], ["Sr", 0.2935, 0.6555, 0.7608], ["O", 0.2258, 0.9169, 0.9112], ["O", 0.266, 0.3891, 0.6604], ["Sr", 0.1512, 0.4945, 0.6962], ["Sr", 0.6362, 0.2126, 0.6834], ["Ti", 0.9286, 0.6269, 0.6862], ["Ti", 0.6278, 0.0427, 0.7457], ["O", 0.1919, 0.8074, 0.7495], ["Sr", 0.9902, 0.8646, 0.8744], ["Ti", 0.3312, 0.8068, 0.8925], ["Sr", 0.2573, 0.9492, 0.7017], ["O", 0.2179, 0.6363, 0.9086], ["Sr", 0.915, 0.6769, 0.7529], ["O", 0.7041, 0.6748, 0.7225], ["O", 0.511, 0.0145, 0.9666], ["Ti", 0.2639, 0.9656, 0.7712], ["Sr", 0.8214, 0.8023, 0.6289], ["O", 0.5763, 0.9916, 0.8289], ["Ti", 0.6182, 0.7235, 0.8574], ["O", 0.8457, 0.5632, 0.8976], ["Sr", 0.0369, 0.3329, 0.6275], ["Ti", 0.4946, 0.1796, 0.6197], ["O", 0.0739, 0.4252, 0.7445], ["Sr", 0.8519, 0.9269, 0.6997], ["O", 0.6803, 0.3148, 0.9662], ["O", 0.3823, 0.2414, 0.6969], ["O", 0.4057, 0.2325, 0.8216], ["Sr", 0.0543, 0.4022, 0.9345], ["O", 0.6218, 0.7896, 0.6651], ["O", 0.1645, 0.318, 0.9647], ["O", 0.4476, 0.186, 0.92], ["Ti", 0.2018, 0.1293, 0.8229], ["Sr", 0.8164, 0.4676, 0.6284], ["Sr", 0.1707, 0.1451, 0.9344], ["O", 0.8452, 0.1819, 0.5956], ["O", 0.9906, 0.5082, 0.9664], ["Sr", 0.7492, 0.9327, 0.8004], ["N", 0.2516, 0.6978, 0.8124], ["O", 0.8886, 0.494, 0.7138], ["O", 0.041, 0.5979, 0.6614], ["O", 0.5455, 0.3401, 0.6418], ["Sr", 0.2658, 0.7778, 0.6313], ["N", 0.6165, 0.9767, 0.7088], ["Ti", 0.1541, 0.7831, 0.8277], ["O", 0.6525, 0.8157, 0.5975], ["Sr", 0.5454, 0.5259, 0.6845], ["N", 0.1406, 0.0495, 0.6525], ["O", 0.3252, 0.7799, 0.6806], ["N", 0.1573, 0.935, 0.8055], ["O", 0.7499, 0.7384, 0.7763], ["Ti", 0.4966, 0.8008, 0.6917], ["Sr", 0.0364, 0.6951, 0.9339], ["Ti", 0.2173, 0.2113, 0.6773], ["O", 0.4653, 0.0497, 0.7689], ["O", 0.9887, 0.0002, 0.5959], ["Sr", 0.0884, 0.2137, 0.7561], ["O", 0.4803, 0.9461, 0.9161], ["Sr", 0.4195, 0.4597, 0.8118], ["O", 0.9068, 0.9058, 0.9165], ["Ti", 0.158, 0.0282, 0.614], ["O", 0.6769, 0.8478, 0.9661], ["N", 0.8113, 0.1387, 0.7616], ["Ti", 0.6911, 0.1637, 0.949], ["Ti", 0.7958, 0.5094, 0.862], ["O", 0.4651, 0.0494, 0.6469], ["O", 0.3099, 0.6562, 0.9667], ["N", 0.8352, 0.6882, 0.9628], ["Sr", 0.0023, 0.4282, 0.8165], ["O", 0.0002, 0.0021, 0.9684], ["N", 0.2938, 0.8626, 0.8571], ["Sr", 0.7097, 0.0713, 0.8756], ["O", 0.0029, 0.8014, 0.7029], ["O", 0.2368, 0.0902, 0.7508], ["Sr", 0.4113, 0.1398, 0.8703], ["O", 0.9693, 0.6445, 0.842], ["Ti", 0.3642, 0.0121, 0.939], ["Sr", 0.4733, 0.7017, 0.9357], ["O", 0.7795, 0.2194, 0.9175], ["N", 0.4818, 0.769, 0.8743], ["O", 0.185, 0.3132, 0.5951], ["N", 0.1703, 0.5693, 0.5914], ["O", 0.1744, 0.1011, 0.8607], ["N", 0.1547, 0.8665, 0.5989], ["Sr", 0.4073, 0.43, 0.6175], ["O", 0.4229, 0.6379, 0.7139], ["O", 0.6497, 0.3087, 0.5949], ["N", 0.1474, 0.2532, 0.8084]]}, "definitions": "The barrier for holes is the channel's valence edge less the insulator's, and that for electrons is the insulator's conduction edge less the channel's. By our own rule, the glass's valence edge passes over one filled level for every 20 anions, which in oxides usually puts it 0.2 to 0.7 eV under the highest, and with nitrogen can put it further. Its conduction edge passes over up to as many empty levels that are spread over fewer than ten atoms.", "run_times": ["r²SCAN and HSE06 on the channel's crystal (8 atoms): 8 s on 16 vCPUs (Intel Xeon).", "melt, quench and vibrations of the glass with PET-MAD, 6 runs (102 atoms): 1,226 to 2,129 s each on 4 vCPUs (AMD EPYC, Intel Xeon).", "r²SCAN relaxation of the glass in the DFT code, 6 runs (102 atoms): 245 to 1,221 s each on 16 vCPUs (Intel Xeon).", "levels of the glass in the DFT code, once with HSE06 and twice with dielectric-dependent PBE0, 6 runs (102 atoms): 461 to 1,799 s each on 16 vCPUs (Intel Xeon).", "melt and quench of the insulator on the channel with PET-MAD, 10 runs (281 atoms): 796 to 1,442 s each on 16 vCPUs (AMD EPYC, Intel Xeon).", "r²SCAN relaxation of the stack in the DFT code, 10 runs (377 atoms): 291 to 972 s each on 16 vCPUs (Intel Xeon)."]}